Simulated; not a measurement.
{"formula": "MgPt2Al9", "space_group": "I4_1/amd", "property": "optical response and colour of a metal", "method": {"name": "r²SCAN", "program": "dft", "known_error": "In our tests on 21 metals, its reflectance near 633 nm missed the measured one by 4 percentage points in the median, but by 19 to 28 in copper, TiN and AuAl₂, and in an earlier test by 38 in VN."}, "notes": ["The spectrum is that of independent particles, without local fields or spin–orbit coupling. The free electrons' damping isn't calculated, but taken as 0.1 eV. The transitions between bands are smeared by 0.1 eV, and their lifetimes, which would smooth peaks and dips, are left out.", "A reflectance is a flat surface's at normal incidence, and the colour is that of its mirror reflection in daylight. They and ε are means over polarisations. The film is free-standing and has that mean ε, and the sunlight is AM1.5G. The sphere is far smaller than the wavelength, and a value for a range is a mean over photon energy.", "The lowest plasmon is taken as the first energy at which ε₁ rises through zero with an ε₂ under 2, or under 5 if that zero is sharp. The strongest peak of energy loss can lie far higher. Over 8 eV ε₁ often grazes zero, so the plasmon can be many eV wide, and another zero could have counted. Its energy hasn't been tested against measurement."], "structure": {"origin_choice": 2, "cell": {"a": 10.917, "c": 6.704}, "sites": [["Mg", "4a", 0, 0.75, 0.125], ["Pt", "8d", 0, 0, 0.5], ["Al", "4b", 0, 0.25, 0.375], ["Al", "32i", 0.1205, 0.0571, 0.1734]], "relaxed_in": "r²SCAN", "starting_structure": "a guess, made by putting other elements into a known structure and scaling its cell"}, "values": {"unscreened_plasma_energy_of_free_electrons_eV": 3.56, "least_unscreened_plasma_energy_over_polarisations_eV": 3.23, "polarisation_of_plasmon_and_onset": "across c", "lowest_plasmon_eV": 16.98, "interband_onset_eV": null, "reflectance_percent": {"450 nm": 68, "550 nm": 66, "633 nm": 69, "650 nm": 69}, "permittivity_at_633_nm": {"ε1": -13, "ε2": 33}, "interband_ε2": {"0.5 eV": 123, "0.75 eV": 94, "1 eV": 58, "1.25 eV": 52, "1.5 eV": 44, "2 eV": 31, "3 eV": 16, "5 eV": 5.7}, "plasmonic_quality_−ε1/ε2_at_633_nm": 0.39, "colour_CIELAB": {"L*": 85, "a*": 1, "b*": -1, "C*": 2}, "sunlight_absorbed_by_an_opaque_piece_percent": 31, "daylight_through_a_10_nm_film_percent": 13, "width_of_hyperbolic_range_eV": 0.0, "absorption_of_a_small_sphere_in_water_um2_per_um3": {"400 to 700 nm": 9.8, "700 to 1350 nm": 3.0}, "mean_interband_ε2_from_800_to_2500_nm": 70}, "ground_state": {"method": "r²SCAN", "program": "dft", "energy_above_hull_meV_per_atom": 114, "magnetic_order": "none"}, "notes_on_the_results": {"notes": ["The free electrons' plasma energy is 3.56 eV (3.7 across c and 3.2 along c). The plasmon is given for light polarised across c, where the crystal conducts best. With the transitions between bands, the lowest plasmon lies at 16.98 eV, where that polarisation's ε₁ rises through zero and ε₂, with the free electrons' part, is 0.38.", "For light polarised across c, the ε₂ of the transitions between bands is already over 1 at 0.3 eV, the lowest energy that is looked at, so no onset is given. A clear window, in which it stays under 1 just above the plasmon, is looked for only where the plasmon lies under 5 eV.", "At 633 nm, depending on the polarisation, it reflects 71% across c and 64% along c, a contrast of 7 points.", "The absorption of a small sphere of it in water has no strong, clear peak between 0.5 and 5 eV, but rises to 86 μm² per μm³ by 5 eV. The sphere's plasmon needs ε₁ near −3.5 and a small ε₂.", "From 0.3 eV, the lowest energy that is looked at, to 0.63 eV, ε₁ is negative for one polarisation and positive for another. But to count as hyperbolic it has to be larger in size than ε₂ in both, and no such range is 0.05 eV wide. Within that stretch it comes nearest at 0.31 eV, where ε is −35 + 174i across c and 30 + 141i along c."]}, "run_times": {"this_property": ["r²SCAN single point with independent-particle optics (24 atoms, 160 k-points, 80-point k-mesh for the optics, 213 bands, k·p interpolation between the k-points): 41 s on 16 vCPUs (AMD EPYC)."]}}